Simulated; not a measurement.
{"formula": "CsAgNiF5", "space_group": "Imma", "property": "relaxed structure and formation energy", "method": {"name": "r²SCAN+U (U = 2.4 eV on Ni)", "program": "dft", "known_error": "On oxides and halides with a U in our tests, it missed measured formation enthalpies by 0.03 eV per atom and volumes by 1% on average. Its competing phases and elements may have used any of our builds. Put on one zero, their energies agreed within 0.13 meV per atom in nine of ten, but about one magnetic run in fifty ended in another state."}, "notes": ["A learned potential took the relaxation's first steps, and DFT finished it. No distortion of lower symmetry was looked for, except any that an order of spins or orbitals brings, so the crystal may be unstable against one.", "The hull is built from a list of measured and predicted phases of these elements, in the same method. Most of those were relaxed by a learned potential and then loosely by DFT, which in a few left the potential's cell as it was.", "The energies of the metals with a U, and of O₂, F₂ and Cl₂, each have a shift that is fitted to measured formation enthalpies.", "In our tests on fluorides of Cr and Co, the method favoured the metal's higher valence by about 0.2 eV per metal atom, which bears on the energy above the hull.", "A label such as F1 counts that element's sites, in the structure's order.", "The formation energy is relative to bcc Cs, fcc Ag, Ni's fitted energy and F₂'s fitted energy.", "Our list of phases has no other structure of this formula, so none was compared.", "r²SCAN+U can choose the wrong magnetic order, or give one to a crystal that really has none."], "caution": "Some of these results are doubtful; see the notes after them.", "structure": {"cell": {"a": 6.364, "b": 7.657, "c": 10.99}, "sites": [["Cs", "4e", 0, 0.25, 0.6133], ["Ag", "4c", 0.25, 0.25, 0.25], ["Ni", "4a", 0, 0, 0], ["F", "4e", 0, 0.25, 0.9389], ["F", "16j", 0.2261, 0.0597, 0.1177]], "relaxed_in": "r²SCAN+U (U = 2.4 eV on Ni)", "before_relaxation": {"source": "a calculated one from the Open Quantum Materials Database", "space_group": "Imma", "cell": {"a": 6.008, "b": 7.599, "c": 10.659}, "sites": [["Cs", "4e", 0, 0.25, 0.6264], ["Ag", "4c", 0.25, 0.25, 0.25], ["Ni", "4a", 0, 0, 0], ["F", "4e", 0, 0.25, 0.9324], ["F", "16j", 0.2351, 0.0546, 0.1127]]}}, "values": {"formation_energy_eV_per_atom": -2.143, "energy_above_hull_meV_per_atom": 34, "band_gap_eV": 0.8, "gap_is_direct": false, "least_direct_gap_eV": 0.91, "density_g_per_cm3": 4.89, "volume_Å3_per_atom": 16.74, "magnetic_order": "ferrimagnetic", "kind_of_order_is_decided_in_this_method": true, "net_moment_μB_per_formula_unit": 1.0, "dimensions_of_bonding": 3, "is_polar": false, "nearest_neighbours_Å": {"Ni–F": 1.99, "Ag–F": 2.06, "Cs–F": 2.94}, "neighbours": {"Cs": "11 F at 2.94 to 3.58 Å [4 more F at 4.05 Å]", "Ag": "4 F at 2.06 Å and 2 Ag at 3.18 Å [AgF₄ square]", "Ni": "6 F (4 at 1.99 and 2 at 2.03 Å) [NiF₆ octahedron]", "F1": "2 Ni at 2.03 Å (141° apart) and 3 Cs (2 at 3.23 and 1 at 3.58 Å)", "F2": "1 Ni at 1.99 Å, 1 Ag at 2.06 Å (Ni–F–Ag 132°) and 2 Cs at 2.94 and 3.41 Å"}, "shortest_distances_of_other_pairs_Å": {"Ag–Ni": 3.71, "Ni–Ni": 3.83, "Cs–Ni": 3.92}, "lowest_mixture_of_other_formulas": [{"formula": "CsAgF3", "space_group": "I4/mcm", "share_of_atoms": 0.625, "formation_energy_eV_per_atom": -2.098, "structure_is_from": "the Materials Project"}, {"formula": "NiF2", "space_group": "P4_2/mnm", "share_of_atoms": 0.375, "formation_energy_eV_per_atom": -2.309, "structure_is_from": "the Materials Project"}], "energy_above_that_mixture_meV_per_atom": 34}, "notes_on_the_results": {"notes": ["Through its 4 F, Ag shares corners with 4 Ni. Through its 6 F, Ni shares corners with 4 Ag and 2 Ni (Ni–F–Ni 141°). That count leaves out Cs.", "Occupations of the d shells' natural orbitals, out of 1 for each spin, with U = 2.4 eV on Ni: Ni, majority 1.00 × 3, 0.98 × 2 and minority 1.00 × 3, 0.11 × 2.", "The band gap runs from the top of the valence bands at Γ in the minority spin to the bottom of the conduction bands at the zone-boundary point k = (0, 0, 1) in the other. The least direct gap within one spin lies at the zone-boundary point k = (0, 0, 1). Here k is in the reciprocal axes of the conventional cell.", "The crystal has moments on Ag, which has no U, and in our tests on such compounds the gap in r²SCAN+U was typically a third of HSE06's."]}, "run_times": {"relaxation_and_ground_state": ["The learned potential PET-OMat, first guess at the structure, which DFT may not use (16 atoms): 8 s on 4 vCPUs (AMD EPYC).", "r²SCAN+U single point, 6 runs (16 atoms): from 12 s (72 k-points, light settings) to 35 s (45 k-points, spin-polarised) on 4 vCPUs (Intel Xeon), summing to 2.2 min.", "r²SCAN+U single point, 15 runs (spin-polarised): from 7 s (16 atoms, 128 k-points, light settings) to 61 s (64 atoms, 24 k-points, light settings) on 16 vCPUs, summing to 6.6 min.", "r²SCAN+U relaxation, 4 runs (16 atoms): from 8 s (144 k-points, 2 steps) to 14 s (72 k-points, spin-polarised, 5 steps) on 16 vCPUs, summing to 44 s.", "r²SCAN+U single point with band energies, 2 runs (16 atoms, 144 k-points, spin-polarised): 15 s (bands at 8 k-points) and 21 s (bands at 102 k-points) on 16 vCPUs (Intel Xeon).", "Together these used 2.3 vCPU-hours."]}}